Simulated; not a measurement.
{"formula": "BaAu2GeS4", "space_group": "C222_1", "property": "refractive index and optical absorption", "method": {"name": "r²SCAN by independent particles, moved to HSE06's gap, without excitons, local fields, phonons or spin–orbit coupling", "program": "dft", "known_error": "In our tests on 54 crystals with direct gaps over 1.2 eV, it missed the refractive index measured below the gap by 3% on average, while Abbe numbers were about a quarter too high, and absorption near the edge was often only half the measured."}, "notes": ["If p, d or f levels of Au form a band edge, spin–orbit coupling mixes them, which can brighten a weak or forbidden transition, though not one that parity forbids, and can shrink the spread between polarisations.", "The onsets share the error of HSE06's gap. In our tests on 150 semiconductors to which it gave 1 to 4 eV, HSE06 missed the measured gap by 0.3 eV on average, and was up to about 1 eV too narrow in ionic ones.", "Coordinates of k are in the reciprocal axes of the conventional cell.", "The remaining notes are on the crystal's structure and ground state.", "The gap in r²SCAN is typically 20 to 30% too narrow, by our tests."], "caution": "Some of these results are doubtful; see the notes after them.", "values": {"refractive_index_at_long_wavelengths": 2.54, "electronic_permittivity": 6.45, "refractive_index_at_589_nm": 2.8, "refractive_index_at_589_nm_by_polarisation": {"along a": 2.85, "along b": 2.64, "along c": 2.92}, "birefringence_at_long_wavelengths": 0.195, "birefringence_at_589_nm": 0.28, "abbe_number": null, "onset_of_direct_absorption_at_1_per_μm_eV": 2.09, "onset_above_band_gap_eV": 0.34, "onset_of_direct_absorption_at_10_per_μm_eV": 3.03, "direct_absorption_at_589_nm_per_μm": 1.1, "efficiency_of_an_ideal_solar_cell_0.5_μm_thick_by_direct_absorption_percent": 16.2}, "structure": {"cell": {"a": 6.471, "b": 11.122, "c": 11.096}, "sites": [["Ba", "4b", 0, 0.2272, 0.25], ["Au", "8c", 0.0207, 0.0925, 0.5932], ["Ge", "4a", 0.4791, 0, 0], ["S", "8c", 0.1806, 0.335, 1], ["S", "8c", 0.2167, 0.4903, 0.3324]], "relaxed_in": "r²SCAN", "starting_structure": "a guess, made by putting other elements into another crystal's structure, and relaxing or resizing it with learned potentials"}, "ground_state": {"method": "r²SCAN", "program": "dft", "energy_above_hull_meV_per_atom": 0, "magnetic_order": "none"}, "notes_on_the_results": {"notes": ["Every transition is moved up by 0.50 eV, which makes the least direct gap 2.00 eV, as in HSE06. The band gap in HSE06 is 1.75 eV, and without phonons nothing is absorbed between the two.", "The transition across r²SCAN's least direct gap, at the zone-boundary point k = (0, 1, 0), is weak: its Kane energy 2|p|²/m is 0.98 eV, as a mean over polarisations (0.00 along a, 0.00 along b and 2.9 along c). The first transition at that point whose mean Kane energy is 1 eV or more lies 1.65 eV higher.", "Some polarisation reaches 1 per μm at 2.02 eV, and at 2.71 eV all of them do, a spread of 0.69 eV. By axis, it is first reached at 2.71 eV along a, 2.64 eV along b and 2.02 eV along c.", "Up to 9 eV, the mean ε₂, smoothed, has peaks of 8.3 at 5.0 eV and 7.9 at 6.7 eV.", "Light of 589 nm lies above the direct gap, so the index there is the real part of a complex one, which we haven't tested and which can change fast with the wavelength. The mean index rises by 0.1985 from 656 to 486 nm, for an Abbe number of 9.1, which doesn't count, since the crystal absorbs at or near those wavelengths.", "Sunlight (AM1.5G) offers 21.1 mA/cm² above the band gap of 1.75 eV, of which a film 500 nm thick on a mirror, with no reflection at its front, absorbs 12.2 by direct transitions. With only the radiative loss of a perfect absorber with that gap, a film's efficiency would be 16.2%.", "Spin–orbit coupling, which is left out, narrows the least direct gap by 0.08 eV, and may move the onsets by as much."]}, "run_times": {"this_property": ["HSE06 single point with band energies (16 atoms, 63 k-points, bands at 2 k-points): 41 s on 32 vCPUs (AMD EPYC).", "r²SCAN single point with independent-particle optics, 2 runs (16 atoms, 48 k-points): 52 s (1 k-point for the optics, 38 empty bands) and 14 min (83 empty bands) on 4 vCPUs (AMD EPYC).", "Together these used 83 vCPU-minutes."]}}